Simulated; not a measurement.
{"material": "amorphous SiO₂/largely crystalline HfO₂ with an oxide layer of 50% Ce and 50% Ti", "family": "dipole layers between amorphous silica and largely crystalline hafnia", "design": {"dopant": "Ti", "codopant": "Ce", "share": 50}, "added_cations_1e14_per_cm2": {"Ce": 3.63, "Ti": 3.63}, "method": "Learned potentials made this structure. NEP89 quenched the two films, and PET-MAD relaxed them, and then, with every mass set to 25 u, melted the middle of the stack at 5000 K, held it at 3200 K for 4.5 ps, cooled it to 1400 K in 9 ps and then to 100 K, and relaxed it. r²SCAN at 500 eV (PAW, Γ point, dipole correction) then relaxed it for up to 12 steps, towards 0.12 eV/Å. Atoms tagged 0 stayed where the potentials put them, and those tagged 2 moved as one body. The undoped stacks' and crystalline oxides' values were calculated beforehand in the DFT code, with the same PAW files. A threshold shift is the vacuum step of a blank, which is the same stack with a layer of HfO₂, less this stack's.", "check_against_measurements": "This method missed its check: for six elements, differences between mean shifts were 0.32 V off, where 0.25 was allowed and predicting no change gives 0.44. That supports a large change's direction, and not its size. The other quantities are unchecked. No measured shift was compared for Ce. Measured with Ti alone, in other stacks: about +0.25 V for 1 nm of its oxide (Maeng et al., Applied Physics Letters 96, 082905, 2010).", "limits": "There is no silicon channel, gate metal or fixed charge, and the layer was put at the interface by hand. The potentials have no explicit long-range electrostatics. PET-MAD's energies favour large dipoles more than r²SCAN's do, so it probably exaggerates differences between layers. The slab's free faces can set its gap. The melt's height is fixed by an assumed volume for each oxide, which the added thickness mostly repeats.", "note": "This is one small glass. Its step scatters from glass to glass by 0.6 to 1.2 V, depending on the layer, so only the mean of many is a prediction. A state's shares are as the DFT code divides it among the atoms, and another division would give other shares.", "zero_of_the_shifts": "The blank only adds HfO₂ to HfO₂, which should shift nothing, yet its vacuum step lies 0.26 ± 0.05 V from that of the stack with no layer, for an unknown cause. So the zero of these shifts is unsure by about that much, and those from the blank were mostly more negative than the measured ones.", "threshold_shift_of_all_cells_V": {"mean": -0.348, "standard_error": 0.055, "cells": 124, "mean_from_the_stack_with_no_layer": -0.085}, "r2SCAN": {"vacuum_step_hafnia_less_silica_eV": -0.644, "slab_gap_eV": 1.193, "highest_filled_state_shares": {"O": 0.95, "Si": 0.0, "Hf": 0.05, "Ti": 0.0, "Ce": 0.0}, "lowest_empty_state_shares": {"O": 0.04, "Si": 0.0, "Hf": 0.0, "Ti": 0.0, "Ce": 0.95}, "threshold_shift_V": -1.741, "largest_force_left_eV_per_angstrom": 0.344, "dopants": {"Ce": {"effective_coordination_number": 5.61, "oxygen_bond_angstrom": 2.246, "share_of_its_oxygens_on_Si": 0.33, "share_of_its_oxygens_on_Hf": 0.56}, "Ti": {"effective_coordination_number": 4.35, "oxygen_bond_angstrom": 1.858, "share_of_its_oxygens_on_Si": 0.59, "share_of_its_oxygens_on_Hf": 0.29}}, "Si_O_Si_bridges": 40, "oxygens_on_one_Si": 16, "O_O_bonds": 0}, "structure_from_the_learned_potentials": {"cell_angstrom": [10.5, 10.5, 29.0], "elements": "O Si Si Si O O O Si O O O Si Si O Si O Si Si Si O Si O O Si O O O Si Si O O O O O Si O O Si O O Si O O O O Si O O Si O O O O Si O Si O O O Si Si O O Si O O O O O O O O Hf O O Hf O O O O Hf O O Hf Hf O Hf O O O Hf O Hf O O O O O Hf O Hf O O O Hf O O Hf O O Hf Hf O O Hf O O O O Hf Hf O O O O Hf O Hf O O Hf O O O Hf O O O Hf O Hf O O Hf O O O O O O O O O O Ti O O Ti Ce Ce Ti Ce O O O Ti Ce O", "tags": "111000111110010001101110010110011100010110000011001010110000011100100001212122111212211222111112212121112212111121222211221111222212112222221121111111111111111111111111", "positions_angstrom": [[3.475, 1.024, 10.822], [3.799, 4.005, 11.376], [6.764, 6.938, 9.062], [1.159, 3.825, 5.882], [6.919, 7.622, 5.898], [6.469, 1.469, 6.119], [9.98, 4.343, 9.859], [8.364, 4.327, 10.166], [10.154, 9.958, 12.217], [8.001, 0.858, 11.161], [5.646, 8.222, 13.014], [8.874, 3.632, 6.207], [10.361, 4.846, 8.383], [5.355, 8.749, 16.195], [3.841, 4.795, 5.686], [1.033, 4.197, 7.469], [7.846, 0.888, 6.796], [7.4, 1.435, 9.752], [3.318, 10.042, 10.09], [4.77, 3.497, 5.287], [6.749, 7.37, 12.189], [10.25, 0.959, 10.11], [0.543, 5.586, 16.382], [8.081, 8.376, 6.781], [1.217, 0.791, 8.119], [8.206, 4.212, 11.755], [1.856, 8.238, 7.299], [10.45, 10.472, 15.778], [0.614, 10.394, 9.291], [8.982, 2.022, 6.501], [10.392, 9.069, 8.751], [4.996, 2.963, 11.807], [6.35, 7.384, 10.594], [5.748, 5.064, 16.306], [2.26, 1.358, 7.016], [3.602, 4.779, 7.285], [3.718, 9.927, 8.509], [9.567, 0.846, 11.58], [2.317, 4.683, 5.093], [7.77, 2.974, 9.544], [4.994, 1.432, 11.333], [7.567, 8.204, 8.341], [1.594, 2.268, 5.867], [10.159, 4.002, 5.256], [4.715, 6.122, 5.364], [6.066, 3.047, 6.17], [6.74, 6.01, 13.074], [5.814, 1.258, 9.959], [0.318, 7.854, 7.775], [0.245, 6.421, 8.549], [1.75, 9.769, 10.259], [8.157, 9.908, 6.24], [5.412, 0.356, 12.461], [4.162, 3.597, 8.227], [10.097, 1.971, 12.586], [5.36, 3.678, 15.462], [7.372, 3.883, 5.646], [3.384, 2.216, 7.828], [7.768, 0.681, 8.382], [3.17, 9.232, 7.133], [5.41, 7.195, 6.374], [3.912, 4.059, 9.755], [7.634, 5.612, 9.462], [4.648, 9.407, 12.586], [5.585, 6.609, 7.889], [2.811, 0.039, 6.24], [4.115, 9.052, 11.075], [9.612, 7.793, 6.654], [8.996, 4.578, 7.53], [4.389, 8.449, 6.442], [5.712, 3.369, 7.742], [9.158, 10.086, 14.834], [4.174, 0.058, 23.478], [1.703, 3.547, 18.296], [5.647, 0.059, 22.093], [3.113, 0.062, 19.707], [2.882, 8.815, 23.85], [8.167, 7.057, 21.899], [4.443, 6.922, 17.927], [6.977, 8.805, 20.21], [0.459, 1.797, 18.534], [8.17, 3.558, 21.9], [1.733, 7.094, 18.252], [4.175, 3.558, 23.481], [6.759, 5.311, 22.384], [6.956, 7.076, 18.278], [10.331, 3.74, 15.837], [5.642, 7.059, 22.091], [0.076, 1.808, 23.901], [0.075, 8.809, 23.903], [8.379, 3.596, 19.77], [9.531, 5.261, 19.984], [0.485, 5.388, 18.56], [1.725, 1.768, 20.217], [1.764, 5.338, 20.208], [2.921, 0.059, 21.892], [5.322, 8.807, 23.906], [1.769, 8.848, 20.213], [9.426, 3.558, 23.481], [7.015, 10.424, 18.23], [1.508, 5.313, 22.379], [4.382, 10.495, 17.941], [1.282, 0.087, 14.835], [2.364, 6.344, 14.531], [1.512, 1.81, 22.378], [0.391, 7.061, 22.088], [9.784, 3.662, 17.876], [6.762, 1.808, 22.386], [7.049, 1.802, 20.234], [2.416, 3.422, 12.052], [5.756, 8.785, 18.363], [8.342, 7.078, 19.785], [5.646, 3.559, 22.094], [7.002, 5.318, 20.233], [1.511, 8.811, 22.376], [0.396, 0.06, 22.087], [0.073, 5.31, 23.903], [5.32, 5.31, 23.907], [1.287, 3.593, 14.44], [3.126, 3.575, 19.76], [9.424, 7.059, 23.48], [8.173, 0.052, 21.9], [4.289, 5.395, 20.005], [0.249, 9.012, 16.542], [4.214, 1.769, 19.926], [8.332, 0.047, 19.795], [2.919, 3.561, 21.897], [9.429, 0.056, 23.48], [8.133, 5.311, 23.854], [8.136, 1.811, 23.855], [0.385, 8.819, 18.651], [2.879, 5.314, 23.85], [9.773, 0.045, 18.366], [4.475, 3.686, 18.264], [6.76, 8.809, 22.384], [2.915, 7.068, 21.894], [0.394, 3.561, 22.088], [2.883, 1.811, 23.849], [4.172, 7.06, 23.479], [5.323, 1.808, 23.906], [3.149, 7.061, 19.716], [9.532, 1.93, 19.935], [8.133, 8.808, 23.857], [5.75, 5.304, 18.513], [3.967, 4.261, 14.812], [5.245, 2.231, 16.167], [9.761, 7.102, 18.319], [3.58, 9.433, 13.762], [10.403, 1.555, 16.345], [0.081, 7.673, 14.239], [2.703, 8.274, 16.051], [9.486, 8.809, 20.136], [4.291, 8.782, 19.8], [1.788, 0.149, 18.165], [2.664, 4.745, 13.713], [8.181, 8.056, 12.496], [7.078, 3.664, 18.254], [9.465, 8.863, 13.49], [4.488, 6.994, 15.604], [3.5, 10.416, 15.753], [1.132, 7.313, 15.713], [1.676, 1.575, 13.18], [3.327, 1.534, 14.319], [8.924, 4.396, 14.704], [3.816, 5.358, 12.248], [7.624, 4.472, 13.447], [5.744, 1.85, 18.3], [6.387, 3.45, 14.217]]}, "structure_after_r2SCAN": {"cell_angstrom": [10.5, 10.5, 29.0], "elements": "O Si Si Si O O O Si O O O Si Si O Si O Si Si Si O Si O O Si O O O Si Si O O O O O Si O O Si O O Si O O O O Si O O Si O O O O Si O Si O O O Si Si O O Si O O O O O O O O Hf O O Hf O O O O Hf O O Hf Hf O Hf O O O Hf O Hf O O O O O Hf O Hf O O O Hf O O Hf O O Hf Hf O O Hf O O O O Hf Hf O O O O Hf O Hf O O Hf O O O Hf O O O Hf O Hf O O Hf O O O O O O O O O O Ti O O Ti Ce Ce Ti Ce O O O Ti Ce O", "tags": "111000111110010001101110010110011100010110000011001010110000011100100001212122111212211222111112212121112212111121222211221111222212112222221121111111111111111111111111", "positions_angstrom": [[3.398, 1.091, 10.761], [3.634, 4.148, 11.309], [6.758, 6.936, 9.037], [1.159, 3.825, 5.882], [6.919, 7.622, 5.898], [6.469, 1.469, 6.119], [9.966, 4.362, 9.866], [8.344, 4.343, 10.146], [10.098, 9.889, 12.058], [7.89, 0.704, 11.051], [5.926, 8.492, 12.916], [8.874, 3.632, 6.207], [10.361, 4.846, 8.383], [5.152, 9.029, 16.066], [3.841, 4.795, 5.686], [1.033, 4.197, 7.469], [7.846, 0.888, 6.796], [7.319, 1.447, 9.718], [3.31, 10.081, 10.081], [4.77, 3.497, 5.287], [6.759, 7.356, 12.11], [10.241, 0.977, 10.101], [0.232, 5.712, 16.206], [8.081, 8.376, 6.781], [1.217, 0.791, 8.119], [8.075, 4.296, 11.722], [1.856, 8.238, 7.299], [10.242, 10.634, 15.525], [0.607, 10.397, 9.292], [8.982, 2.022, 6.501], [10.392, 9.069, 8.751], [4.814, 3.108, 11.809], [6.293, 7.376, 10.542], [5.213, 5.167, 16.045], [2.26, 1.358, 7.016], [3.602, 4.779, 7.285], [3.718, 9.927, 8.509], [9.432, 0.764, 11.502], [2.317, 4.683, 5.093], [7.807, 2.956, 9.551], [4.872, 1.582, 11.317], [7.567, 8.204, 8.341], [1.594, 2.268, 5.867], [10.159, 4.002, 5.256], [4.715, 6.122, 5.364], [6.066, 3.047, 6.17], [6.414, 6.038, 13.018], [5.728, 1.428, 9.95], [0.318, 7.854, 7.775], [0.245, 6.421, 8.549], [1.75, 9.772, 10.255], [8.157, 9.908, 6.24], [5.36, 0.525, 12.435], [4.162, 3.597, 8.227], [9.814, 1.931, 12.525], [5.002, 3.727, 15.249], [7.372, 3.883, 5.646], [3.384, 2.216, 7.828], [7.768, 0.681, 8.382], [3.17, 9.232, 7.133], [5.41, 7.195, 6.374], [3.879, 4.134, 9.71], [7.629, 5.614, 9.416], [4.745, 9.518, 12.55], [5.585, 6.609, 7.889], [2.811, 0.039, 6.24], [4.159, 9.141, 11.068], [9.612, 7.793, 6.654], [8.996, 4.578, 7.53], [4.389, 8.449, 6.442], [5.712, 3.369, 7.742], [9.014, 10.141, 14.542], [3.642, 0.265, 23.245], [1.234, 3.708, 18.014], [5.114, 0.266, 21.86], [2.619, 0.251, 19.514], [2.35, 9.022, 23.617], [7.634, 7.264, 21.666], [4.016, 7.153, 17.697], [6.472, 8.986, 19.987], [-0.033, 1.975, 18.336], [7.638, 3.765, 21.667], [1.284, 7.321, 17.903], [3.642, 3.765, 23.248], [6.226, 5.518, 22.152], [6.498, 7.255, 18.041], [10.106, 3.877, 15.681], [5.109, 7.266, 21.858], [-0.457, 2.015, 23.668], [-0.457, 9.016, 23.67], [7.872, 3.79, 19.55], [9.02, 5.451, 19.745], [-0.026, 5.577, 18.323], [1.208, 2.002, 20.002], [1.254, 5.568, 19.931], [2.389, 0.266, 21.659], [4.79, 9.014, 23.673], [1.264, 9.01, 19.981], [8.894, 3.765, 23.248], [6.526, 10.64, 18.051], [0.976, 5.52, 22.146], [3.906, 10.669, 17.748], [1.132, 0.31, 14.676], [2.331, 6.366, 14.68], [0.979, 2.017, 22.145], [-0.142, 7.268, 21.855], [9.322, 3.829, 17.65], [6.229, 2.015, 22.153], [6.542, 2.018, 20.016], [2.196, 3.569, 11.833], [5.302, 8.973, 18.218], [7.857, 7.261, 19.559], [5.114, 3.766, 21.861], [6.484, 5.512, 19.997], [0.978, 9.018, 22.143], [-0.137, 0.267, 21.854], [-0.459, 5.517, 23.67], [4.788, 5.517, 23.674], [1.026, 3.7, 14.231], [2.609, 3.77, 19.526], [8.892, 7.266, 23.248], [7.64, 0.259, 21.667], [3.781, 5.607, 19.769], [0.0, 9.206, 16.354], [3.694, 1.967, 19.723], [7.85, 0.254, 19.579], [2.387, 3.768, 21.664], [8.897, 0.263, 23.247], [7.6, 5.518, 23.621], [7.603, 2.018, 23.622], [-0.109, 9.044, 18.449], [2.347, 5.522, 23.617], [9.275, 0.235, 18.128], [3.984, 3.87, 18.057], [6.228, 9.016, 22.151], [2.382, 7.275, 21.662], [-0.138, 3.768, 21.855], [2.35, 2.018, 23.616], [3.639, 7.267, 23.246], [4.791, 2.015, 23.674], [2.662, 7.265, 19.472], [9.016, 2.114, 19.714], [7.6, 9.015, 23.624], [5.247, 5.49, 18.286], [3.687, 4.075, 14.362], [4.729, 2.299, 15.976], [9.305, 7.302, 18.099], [3.716, 9.296, 13.752], [10.087, 1.694, 16.111], [0.126, 7.777, 14.155], [2.514, 8.54, 15.896], [8.975, 9.008, 19.911], [3.786, 8.973, 19.614], [1.292, 0.348, 18.015], [2.389, 4.897, 13.563], [8.322, 7.713, 12.346], [6.592, 3.861, 18.018], [9.426, 8.796, 13.348], [4.312, 7.318, 15.347], [3.334, 10.664, 15.539], [1.006, 7.491, 15.78], [1.452, 1.749, 12.911], [3.209, 1.479, 13.831], [8.71, 4.599, 14.568], [3.554, 5.538, 12.117], [7.383, 4.529, 13.379], [5.258, 2.039, 18.152], [6.233, 3.446, 14.226]]}, "run_times": ["melt and quench of 2 cells with the learned potential PET-MAD, 64 runs (168 atoms): 2,435 to 5,540 s each on 4 vCPUs (AMD EPYC, Intel Xeon).", "r²SCAN relaxation, 128 runs (168 atoms): 388 to 6,854 s each on 16 vCPUs (AMD EPYC, Intel Xeon).", "HSE06 single point, 3 runs (168 atoms): 588 to 840 s each on 16 vCPUs (AMD EPYC)."]}